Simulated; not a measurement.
{"formula": "Sc2ZrPt3", "space_group": "Cmmm", "property": "relaxed structure and formation energy", "method": {"name": "r²SCAN", "program": "our DFT code", "known_error": "On alloys and other crystals with few anions or none in our tests, it missed measured formation enthalpies by 0.05 eV per atom and volumes by 1.5% on average. Its competing phases and elements may have used any of our builds. Put on one zero, their energies agreed within 0.13 meV per atom in nine of ten, but about one magnetic run in fifty ended in another state."}, "notes": ["A learned potential took the relaxation's first steps, and DFT finished it. No distortion of lower symmetry was looked for, except any that an order of spins or orbitals brings, so the crystal may be unstable against one.", "The values with spin–orbit coupling rest on a further run, with no atom moved. All the others leave it out. In our tests on six compounds, our DFT code and VASP differed by 0.01 eV per atom on average in the coupling's effect on the formation energy.", "The hull is built from a list of measured and predicted phases of these elements, in the same method. Most of those were relaxed by a learned potential and then loosely by DFT, which in a few left the potential's cell as it was.", "In our tests the cohesive energies of 22 transition metals missed by 0.4 eV per atom on average, and a compound carries its elements' errors in proportion.", "The states at the Fermi level are averaged over about 0.1 eV.", "A label such as Pt1 counts that element's sites, in the structure's order.", "The formation energy is relative to hcp Sc (ferromagnetic in r²SCAN, unlike the real metal; the moments lower that metal by about 40 meV per Sc atom), ω-Zr (lower in r²SCAN than its usual form) and fcc Pt.", "Our list of phases has no other structure of this formula, so none was compared."], "structure": {"cell": {"a": 4.693, "b": 14.122, "c": 3.276}, "sites": [["Sc", "4i", 0, 0.3312, 0], ["Zr", "2a", 0, 0, 0], ["Pt", "2c", 0.5, 0, 0.5], ["Pt", "4j", 0, 0.165, 0.5]], "relaxed_in": "r²SCAN", "before_relaxation": {"source": "a calculated one from the Alexandria database", "space_group": "Cmmm", "cell": {"a": 4.776, "b": 14.35, "c": 3.204}, "sites": [["Sc", "4i", 0, 0.3326, 0], ["Zr", "2a", 0, 0, 0], ["Pt", "2c", 0.5, 0, 0.5], ["Pt", "4j", 0, 0.1688, 0.5]]}}, "values": {"formation_energy_eV_per_atom": -1.192, "energy_above_hull_meV_per_atom": 90, "cohesive_energy_eV_per_atom": 6.32, "band_gap_eV": 0.0, "states_at_fermi_level_per_eV_per_atom": 0.73, "unenhanced_sommerfeld_coefficient_mJ_per_K2_per_mol_of_atoms": 1.71, "density_g_per_cm3": 11.72, "volume_Å3_per_atom": 18.09, "magnetic_order": "none", "formation_energy_with_spin_orbit_eV_per_atom": -1.167, "band_gap_with_spin_orbit_eV": 0.0, "states_at_fermi_level_with_spin_orbit_per_eV_per_atom": 0.68, "dimensions_of_bonding": 3, "is_polar": false, "nearest_neighbours_Å": {"Zr–Pt": 2.85, "Sc–Pt": 2.86}, "neighbours": {"Sc": "8 Pt (6 at 2.86 and 2 at 2.89 Å), 4 Sc at 3.28 Å and 2 Zr at 3.34 Å", "Zr": "8 Pt (4 at 2.85 and 4 at 2.86 Å), 2 Zr at 3.28 Å and 4 Sc at 3.34 Å", "Pt1": "4 Zr at 2.86 Å, 4 Sc at 2.89 Å and 6 Pt (2 at 3.28 and 4 at 3.31 Å)", "Pt2": "2 Zr at 2.85 Å, 6 Sc at 2.86 Å and 6 Pt (2 at 3.28, 2 at 3.31 and 2 at 3.36 Å)"}, "lowest_mixture_of_other_formulas": [{"formula": "ScPt", "space_group": "Cmcm", "share_of_atoms": 0.667, "formation_energy_eV_per_atom": -1.32, "structure_is_from": "OQMD"}, {"formula": "ZrPt", "space_group": "Cmcm", "share_of_atoms": 0.333, "formation_energy_eV_per_atom": -1.207, "structure_is_from": "the Materials Project"}], "energy_above_that_mixture_meV_per_atom": 90}, "notes_on_the_results": {"notes": ["The ScPt in the mixture lies 15 meV per atom below a measured form, which is in space group Pm-3m (COD 1523662).", "No lower state came from starting with parallel or opposed spins."]}, "run_times": {"relaxation_and_ground_state": ["The learned potential PET-MAD, first guess at the structure, which DFT may not use (6 atoms): 14 s on 4 vCPUs (AMD EPYC).", "Our DFT code, r²SCAN single point, 8 runs: from 9 s (6 atoms, 288 k-points, light settings) to 27 s (12 atoms, 144 k-points, spin-polarised, light settings) on 4 vCPUs (AMD EPYC), summing to 2.1 min.", "Our DFT code, r²SCAN single point, 2 runs (12 atoms, 144 k-points, spin-polarised, light settings): 10 to 13 s each on 16 vCPUs (AMD EPYC).", "Our DFT code, r²SCAN relaxation (6 atoms, 336 k-points, 5 steps): 22 s on 4 vCPUs (AMD EPYC).", "Our DFT code, r²SCAN single point with band energies (6 atoms, 384 k-points, bands at 318 k-points): 8 s on 16 vCPUs (AMD EPYC).", "Our DFT code, r²SCAN single point with density of states (6 atoms, 144 k-points, 1,152-point k-mesh for the density of states): 11 s on 4 vCPUs (AMD EPYC).", "Our DFT code, r²SCAN+SOC single point with density of states (6 atoms, 144 k-points, 1,152-point k-mesh for the density of states): 18 s on 16 vCPUs (AMD EPYC).", "Together these used 25 vCPU-minutes."]}}